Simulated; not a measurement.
{"formula": "C2H6MnO6S", "space_group": "Fddd", "property": "Bader charges", "method": {"name": "r²SCAN+U+rVV10 (U = 1.7 eV on Mn), with Bader's analysis of the density", "program": "our DFT code", "known_error": "In our tests on over 100 crystals, our DFT code's and VASP's mean charges of an element differed by 0.01 e in the median, and by about 0.3 e at most, in perchlorates, where our DFT code's match a calculation with all the electrons."}, "notes": ["Sites are numbered by element in the order of the structure's list, and are given only where an element's atoms differ by 0.05 e or more.", "A Bader charge is not an oxidation state: in a salt it's usually smaller, and in an alloy it also counts how the atoms share the space.", "Our own script averages the atoms' charges, and gives any maximum of the density on a bond between two like atoms of a non-metal or metalloid to those atoms.", "The remaining notes are on the crystal's structure and ground state.", "In our tests on oxides of divalent Mn or Ni, the gap in r²SCAN with a U was mostly too narrow, by up to 1.8 eV.", "r²SCAN+U+rVV10 can choose the wrong magnetic order, or give one to a crystal that really has none."], "structure": {"origin_choice": 2, "cell": {"a": 12.4, "b": 13.264, "c": 13.998}, "sites": [["Mn", "16g", 0.125, 0.125, 0.3071], ["H", "32h", 0.0182, 0.3615, 0.7748], ["H", "32h", 0.0554, 0.0233, 0.5945], ["H", "32h", 0.0784, 0.2769, 0.4367], ["C", "32h", 0.0107, 0.282, 0.7939], ["O", "32h", 0.0468, 0.35, 0.1766], ["O", "32h", 0.0663, 0.0279, 0.1947], ["O", "32h", 0.106, 0.0011, 0.4084], ["S", "16f", 0.125, 0.2862, 0.125]], "relaxed_in": "r²SCAN+U+rVV10 (U = 1.7 eV on Mn)", "starting_structure": "a measured one from the Crystallography Open Database"}, "values": {"mean_charges_e": {"Mn": 1.64, "H": 0.24, "C": 0.5, "O": -1.36, "S": 4.09}, "charges_of_unlike_sites_e": {"H1": 0.05, "H2": 0.03, "H3": 0.64, "O1": -1.44, "O2": -1.43, "O3": -1.22}, "mean_basin_volumes_Å3": {"Mn": 10.2, "H": 4.4, "C": 7.2, "O": 14.9, "S": 3.4}}, "ground_state": {"method": "r²SCAN+U+rVV10", "program": "our DFT code", "energy_above_hull_meV_per_atom": 138, "magnetic_order": "antiferromagnetic"}, "run_times": {"this_property": ["Our DFT code, r²SCAN+U+rVV10 single point with Bader charges (64 atoms, 4×4×4 k-mesh, spin-polarised): 2.1 min on 16 vCPUs (AMD EPYC)."]}}